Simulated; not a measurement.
{"formula": "In2ZrBr6", "space_group": "P4/mnc", "property": "Bader charges", "method": {"name": "r²SCAN+rVV10, with Bader's analysis of the density", "program": "our DFT code", "known_error": "In our tests on over 100 crystals, our DFT code's and VASP's mean charges of an element differed by 0.01 e in the median, and by about 0.3 e at most, in perchlorates, where our DFT code's match a calculation with all the electrons."}, "notes": ["A Bader charge is not an oxidation state: in a salt it's usually smaller, and in an alloy it also counts how the atoms share the space.", "Our own script averages the atoms' charges, and gives any maximum of the density on a bond between two like atoms of a non-metal or metalloid to those atoms.", "The remaining notes are on the crystal's structure and ground state.", "A real form can lie above another if it is made at high pressure or temperature. DFT can also misrank two forms, as r²SCAN puts rutile above anatase, and hcp Co above bcc.", "The gap of a halide in r²SCAN+rVV10 is typically 25 to 35% too narrow, by our tests."], "values": {"mean_charges_e": {"In": 0.79, "Zr": 2.26, "Br": -0.64}, "mean_basin_volumes_Å3": {"In": 30.8, "Zr": 12.5, "Br": 34.8}}, "structure": {"cell": {"a": 7.206, "c": 10.891}, "sites": [["In", "4d", 0, 0.5, 0.25], ["Zr", "2a", 0, 0, 0], ["Br", "4e", 0, 0, 0.2424], ["Br", "8h", 0.1943, 0.3071, 0]], "relaxed_in": "r²SCAN+rVV10", "starting_structure": "a calculated one from the Materials Project"}, "ground_state": {"method": "r²SCAN+rVV10", "program": "our DFT code", "energy_above_hull_meV_per_atom": 6, "magnetic_order": "none"}, "notes_on_the_results": {"notes": ["The remaining notes are on the crystal's structure and ground state.", "The crystal lies 6 meV per atom above another structure of this formula, one from OQMD in space group P2_1/c."]}, "run_times": {"this_property": ["Our DFT code, r²SCAN+rVV10 single point with Bader charges (18 atoms, 64 k-points): 33 s on 4 vCPUs (AMD EPYC)."]}}